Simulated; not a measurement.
{"formula": "Sr2Rh3PtAs4", "space_group": "P-4m2", "property": "electric field gradients and quadrupole couplings", "method": {"name": "r²SCAN", "program": "dft", "known_error": "In our tests on 74 crystals, 83 quadrupole couplings of various elements lay typically 10% from the measured ones, and within 25% four times in five, though small ones can be far off."}, "notes": ["The gradients are for atoms at rest. Vzz is the tensor's principal value of largest size. A coupling is the size of eQVzz/h, for the isotope's tabulated quadrupole moment Q (Stone, IAEA, INDC(NDS)-0833, 2021). A site's number counts its element's sites in the structure's order.", "Spin–orbit coupling is left out, which can move the gradients at and beside Pt. In our tests it moved some heavy elements' by next to nothing, and Bi's in Bi₂Se₃ by over half."], "caution": "Some of these results are doubtful; see the notes after them.", "values": {"sites": {"Sr": {"Vzz_1e21_V_per_m2": -0.42, "asymmetry": 0.42, "isotope": "87Sr", "quadrupole_coupling_size_MHz": 3.08, "highest_NQR_line_MHz": 0.505}, "Rh1": {"Vzz_1e21_V_per_m2": 1.71, "asymmetry": 0.0}, "Rh2": {"Vzz_1e21_V_per_m2": -3.11, "asymmetry": 0.04}, "Pt": {"Vzz_1e21_V_per_m2": null}, "As1": {"Vzz_1e21_V_per_m2": -10.7, "asymmetry": 0.0, "Vzz_axis": "along c", "isotope": "75As", "quadrupole_coupling_size_MHz": 80.2, "highest_NQR_line_MHz": 40.1}, "As2": {"Vzz_1e21_V_per_m2": -10.9, "asymmetry": 0.0, "Vzz_axis": "along c", "isotope": "75As", "quadrupole_coupling_size_MHz": 82.1, "highest_NQR_line_MHz": 41.0}, "As3": {"Vzz_1e21_V_per_m2": 3.05, "asymmetry": 0.43, "Vzz_axis": "at right angles to c", "isotope": "75As", "quadrupole_coupling_size_MHz": 22.9, "highest_NQR_line_MHz": 11.8}}}, "structure": {"cell": {"a": 4.413, "c": 9.801}, "sites": [["Sr", "2g", 0, 0.5, 0.2568], ["Rh", "1a", 0, 0, 0], ["Rh", "2g", 0, 0.5, 0.6139], ["Pt", "1b", 0.5, 0.5, 0], ["As", "1c", 0.5, 0.5, 0.5], ["As", "1d", 0, 0, 0.5], ["As", "2g", 0, 0.5, 0.8684]], "relaxed_in": "r²SCAN", "starting_structure": "a calculated one from the Alexandria database"}, "ground_state": {"method": "r²SCAN", "program": "dft", "energy_above_hull_meV_per_atom": 76, "magnetic_order": "none"}, "notes_on_the_results": {"notes": ["In 10²¹ V/m², Vzz comes out as +5.89 (asymmetry 0.00) at Pt. That isn't given as a value, since it's what is left of large parts that cancel, on which our codes have disagreed.", "By Löwdin's projections, As1's p orbital along the axis of Vzz holds 1.29 electrons, and the two across it 1.09 each on average; As2's p orbital along the axis of Vzz holds 1.30 electrons, and the two across it 1.09 each on average; As3's p orbital along the axis of Vzz holds 1.18 electrons, and the two across it 1.18 each on average. These counts move charge from anions to cations, so they compare only between sites with like neighbours, and to about 0.03 electron. In our tests such counts followed large changes of a gradient, but not always those of about 10%.", "At Sr, Rh1 and Rh2, a coarser mesh of k-points may change the gradient by up to a quarter, or by 0.04 × 10²¹ V/m² where it is small."]}, "run_times": {"this_property": ["r²SCAN single point with electric field gradients (10 atoms, 2,028 k-points): 28 s on 16 vCPUs (AMD EPYC).", "r²SCAN single point with electric field gradients (10 atoms, 968 k-points): 47 s on 4 vCPUs (AMD EPYC).", "r²SCAN single point (10 atoms, 486 k-points): 58 s on 4 vCPUs (AMD EPYC).", "Together these used 14 vCPU-minutes."]}}